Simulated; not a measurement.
{"formula": "NiIr", "space_group": "Pnma", "property": "Bader charges", "method": {"name": "r²SCAN, with Bader's analysis of the density", "program": "our DFT code", "known_error": "In our tests on over 100 crystals, our DFT code's and VASP's mean charges of an element differed by 0.01 e in the median, and by about 0.3 e at most, in perchlorates, where our DFT code's match a calculation with all the electrons."}, "notes": ["A Bader charge is not an oxidation state: in a salt it's usually smaller, and in an alloy it also counts how the atoms share the space.", "Our own script averages the atoms' charges, and gives any maximum of the density on a bond between two like atoms of a non-metal or metalloid to those atoms.", "Electrons between the atoms, as in an electride, count as an atom's unless the density has a maximum there.", "The values leave out spin–orbit coupling."], "caution": "The crystal's structure or ground state is in some doubt; see the notes after the results.", "values": {"mean_charges_e": {"Ni": 0.25, "Ir": -0.25}, "mean_basin_volumes_Å3": {"Ni": 9.7, "Ir": 15.2}}, "structure": {"cell": {"a": 4.527, "b": 4.272, "c": 5.15}, "sites": [["Ni", "4c", 0.0863, 0.25, 0.128], ["Ir", "4c", 0.0891, 0.25, 0.6281]], "relaxed_in": "r²SCAN", "starting_structure": "a calculated one from the Alexandria database"}, "ground_state": {"method": "r²SCAN", "program": "our DFT code", "energy_above_hull_meV_per_atom": 64, "magnetic_order": "ferromagnetic", "kind_of_order_is_decided_in_this_method": false}, "notes_on_the_results": {"notes": ["The remaining notes are on the crystal's structure and ground state.", "The crystal lies 64 meV per atom above another structure of this formula, one from Alexandria in space group I4_1/amd.", "The magnetic order is undecided, since the lowest states are too close to rank with confidence. DFT often gives a metal weak moments that the real one lacks, so this one's may not be real.", "Spin–orbit coupling takes the ground state's largest spin moment from 0.34 to 0.21 μB."]}, "run_times": {"this_property": ["Our DFT code, r²SCAN single point with Bader charges (8 atoms, 864 k-points, spin-polarised): 46 s on 16 vCPUs (AMD EPYC)."]}}